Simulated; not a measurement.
{"formula": "C6H12CaMnO12", "space_group": "C2/c", "property": "relaxed structure and formation energy", "method": {"name": "r²SCAN+U+rVV10 (U = 1.7 eV on Mn)", "program": "dft", "known_error": "On molecular and organic crystals with hydrogen in our tests, none with a Hubbard U, it put 14 formation energies 0.1 eV per atom below their measured enthalpies, and made volumes 5% too small, on average. Its competing phases and elements may have used any of our builds. Put on one zero, their energies agreed within 0.13 meV per atom in nine of ten, but about one magnetic run in fifty ended in another state."}, "notes": ["The hull is built from a list of measured and predicted phases of these elements, in the same method. Most of those were relaxed by a learned potential and then loosely by DFT, which in a few left the potential's cell as it was.", "The energies of the metals with a U, and of O₂, F₂ and Cl₂, each have a shift that is fitted to measured formation enthalpies.", "The formation energy leaves out zero-point energy, which matters with so much hydrogen.", "An organic compound can lie far above the hull and still keep, since its bonds change only over high barriers.", "The groups are judged by their atoms' distances, and leave out bonds to metals.", "A label such as H1 counts that element's sites, in the structure's order.", "In our tests on oxides of divalent Mn or Ni, the gap in r²SCAN with a U was mostly too narrow, by up to 1.8 eV.", "r²SCAN+U+rVV10 can choose the wrong magnetic order, or give one to a crystal that really has none."], "caution": "Some of these results are doubtful; see the notes after them.", "structure": {"cell": {"a": 13.504, "b": 7.529, "c": 13.165, "beta": 119.27}, "sites": [["Ca", "4e", 0, 0.117, 0.25], ["Mn", "4c", 0.25, 0.25, 0], ["H", "8f", 0.0344, 0.1983, 0.9738], ["H", "8f", 0.0952, 0.3055, 0.0904], ["H", "8f", 0.119, 0.3872, 0.6246], ["H", "8f", 0.1482, 0.3231, 0.445], ["H", "8f", 0.1647, 0.1406, 0.5087], ["H", "8f", 0.2542, 0.3399, 0.7442], ["C", "8f", 0.1248, 0.175, 0.7348], ["C", "8f", 0.1559, 0.4912, 0.2869], ["C", "8f", 0.1639, 0.3553, 0.717], ["O", "8f", 0.0702, 0.0771, 0.6478], ["O", "8f", 0.1088, 0.2155, 0.4478], ["O", "8f", 0.0992, 0.2763, 0.0201], ["O", "8f", 0.1089, 0.3516, 0.2323], ["O", "8f", 0.1484, 0.1224, 0.8361], ["O", "8f", 0.1993, 0.4943, 0.8965]], "relaxed_in": "r²SCAN+U+rVV10 (U = 1.7 eV on Mn)", "before_relaxation": {"source": "a measured one from the Crystallography Open Database", "space_group": "C2/c", "cell": {"a": 14.086, "b": 7.488, "c": 13.273, "beta": 118.68}, "sites": [["Ca", "4e", 0, 0.1185, 0.25], ["Mn", "4c", 0.25, 0.25, 0], ["H", "8f", 0.0485, 0.2181, 0.9718], ["H", "8f", 0.0999, 0.2859, 0.0753], ["H", "8f", 0.1207, 0.3911, 0.6398], ["H", "8f", 0.143, 0.3034, 0.4614], ["H", "8f", 0.1469, 0.1505, 0.5021], ["H", "8f", 0.2376, 0.3482, 0.7374], ["C", "8f", 0.1244, 0.1799, 0.7386], ["C", "8f", 0.1554, 0.487, 0.2914], ["C", "8f", 0.1628, 0.3599, 0.7204], ["O", "8f", 0.0639, 0.0902, 0.6524], ["O", "8f", 0.1021, 0.2113, 0.4471], ["O", "8f", 0.1073, 0.2635, 0.0251], ["O", "8f", 0.1123, 0.346, 0.2387], ["O", "8f", 0.1538, 0.1209, 0.8381], ["O", "8f", 0.195, 0.495, 0.8982]]}}, "values": {"formation_energy_eV_per_atom": -1.223, "energy_above_hull_meV_per_atom": 71, "band_gap_eV": 3.25, "gap_is_direct": false, "least_direct_gap_eV": 3.3, "density_g_per_cm3": 2.11, "volume_Å3_per_atom": 9.12, "magnetic_order": "ferromagnetic", "kind_of_order_is_decided_in_this_method": false, "net_moment_μB_per_formula_unit": 5.0, "covalent_groups_of_non_metals_per_formula_unit": {"H2O": 4, "C3H2O4": 2}, "dimensions_of_bonding": 2, "is_polar": false, "nearest_neighbours_Å": {"H–O": 0.97, "H–C": 1.09, "C–O": 1.25, "Mn–O": 2.14, "Ca–O": 2.38}, "neighbours": {"Ca": "8 O at 2.38 to 2.51 Å", "Mn": "6 O (2 at 2.14 and 4 at 2.19 Å) [MnO₆ octahedron, angles 84 to 96°]", "H1, H2, H4 and H5": "1 O at 0.97 to 0.98 Å, facing 1 O at 1.78 to 1.98 Å (O–H···O 160 to 172°)", "H3 and H6": "1 C at 1.09 to 1.10 Å", "C1 and C2": "2 O at 1.25 to 1.27 Å (120 to 123° apart) and 1 C at 1.51 to 1.52 Å", "C3": "2 H at 1.09 and 1.10 Å (108° apart) and 2 C at 1.51 and 1.52 Å (C–C–C 117°)", "O1 and O4": "1 C at 1.25 to 1.26 Å and 1 Ca at 2.38 to 2.47 Å", "O2": "2 H at 0.97 and 0.98 Å (107° apart) and 1 Ca at 2.40 Å", "O3": "2 H at 0.98 Å (106° apart) and 1 Mn at 2.19 Å", "O5": "1 C at 1.27 Å, 1 Mn at 2.14 Å (C–O–Mn 129°) and 1 Ca at 2.51 Å", "O6": "1 C at 1.27 Å and 1 Mn at 2.19 Å (C–O–Mn 128°)"}, "lowest_mixture_of_other_formulas": [{"formula": "CaCO3·6H2O", "space_group": "C2/c", "share_of_atoms": 0.719, "formation_energy_eV_per_atom": -1.4, "structure_is_from": "the Materials Project"}, {"formula": "MnCO3", "space_group": "R-3c", "share_of_atoms": 0.156, "formation_energy_eV_per_atom": -1.842, "structure_is_from": "the Materials Project"}, {"formula": "C", "share_of_atoms": 0.125}], "energy_above_that_mixture_meV_per_atom": 71}, "measured": ["Measured at an unlisted temperature: a = 14.086 Å, b = 7.488 Å, c = 13.273 Å and β = 118.68° (Journal of the Chemical Society, Dalton Transactions, 2000; COD 7010069). The relaxed volume is 4.9% smaller. In the measured cell, the relaxed fractional coordinates put every atom but H within 0.17 Å of its measured place, and every H within 0.30 Å. A measured place of H is often rough, above all where it was found with X-rays, which hardly see H and put it too near the atom that it is bonded to."], "notes_on_the_results": {"notes": ["DFT reaches this structure both by itself and after a learned potential has taken the relaxation's first steps. No distortion of lower symmetry was looked for, except any that an order of spins or orbitals brings, so the crystal may be unstable against one.", "Another state ties with parallel spins, which are shown by convention.", "The lowest orders that were compared lie within 1 meV per magnetic atom of each other, so in this method the crystal would order only below about 10 K, if at all, unless other pairs of spins couple more strongly.", "Through its 8 O, Ca shares corners with 2 Mn. Through its 6 O, Mn shares corners with 2 Ca. That count leaves out C.", "The strongest bonds, judged by their lengths, form layers, and the shortest contact between those is H–O at 1.82 Å. Between atoms other than H it is O–O at 2.79 Å.", "The formation energy is relative to fcc Ca, Mn's fitted energy, H₂ molecules, graphite and O₂'s fitted energy.", "No other structure of this formula was found to lie lower.", "The magnetic order is undecided, since the lowest states are too close to rank with confidence.", "The gap depends on the order: in r²SCAN+U+rVV10 and on the same k-points, another state, with opposed spins and no net moment, has a gap that is 0.05 eV wider.", "Occupations of the d shells' natural orbitals, out of 1 for each spin, with U = 1.7 eV on Mn: Mn, majority 1.00 × 3, 0.99 × 2 and minority 0.09, 0.08, 0.02 × 2, 0.01.", "The band gap is indirect, from the zone-boundary point k = (1, 0, 0) to Γ. Both edges of the gap belong to the majority spin. The least direct gap within one spin lies at Γ. Here k is in the reciprocal axes of the conventional cell."]}, "run_times": {"relaxation_and_ground_state": ["The learned potential PET-OMat, first guess at the structure, which DFT may not use (64 atoms): 18 s on 4 vCPUs (AMD EPYC).", "r²SCAN+U+rVV10 single point, 2 runs (64 atoms, spin-polarised): 12 s (15 k-points) and 15 s (18 k-points) on 16 vCPUs (AMD EPYC).", "r²SCAN+U+rVV10 relaxation, 2 runs (64 atoms, spin-polarised): 42 s (12 k-points, 10 steps) and 60 s (18 k-points, 12 steps) on 16 vCPUs (AMD EPYC).", "r²SCAN+U+rVV10 relaxation, 3 runs (64 atoms, spin-polarised, 2 steps): from 16 s (15 k-points) to 62 s (75 k-points) on 16 vCPUs (AMD EPYC), summing to 2.0 min.", "r²SCAN+U+rVV10 single point, 12 runs (spin-polarised, light settings): from 11 s (64 atoms, 15 k-points) to 37 s (128 atoms, 12 k-points) on 16 vCPUs (AMD EPYC), summing to 3.9 min.", "r²SCAN+U+rVV10 single point with band energies, 2 runs (64 atoms, 75 k-points, spin-polarised): 41 s (bands at 17 k-points) and 55 s (bands at 35 k-points) on 16 vCPUs (AMD EPYC).", "Together these used 2.6 vCPU-hours."]}}